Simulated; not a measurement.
{"material": "amorphous SiO₂/largely crystalline HfO₂ with an oxide layer of 75% Nd and 25% Dy", "family": "dipole layers between amorphous silica and largely crystalline hafnia", "design": {"dopant": "Dy", "codopant": "Nd", "share": 75}, "added_cations_1e14_per_cm2": {"Dy": 1.81, "Nd": 5.44}, "method": "Learned potentials made this structure. NEP89 quenched the two films, and PET-MAD relaxed them, and then, with every mass set to 25 u, melted the middle of the stack at 5000 K, held it at 3200 K for 4.5 ps, cooled it to 1400 K in 9 ps and then to 100 K, and relaxed it. r²SCAN in our DFT code at 500 eV (PAW, Γ point, dipole correction) then relaxed it for up to 12 steps, towards 0.12 eV/Å. Atoms tagged 0 stayed where the potentials put them, and those tagged 2 moved as one body. The undoped stacks' and crystalline oxides' values were calculated beforehand in our DFT code, with the same PAW files. A threshold shift is the vacuum step of a blank, which is the same stack with a layer of HfO₂, less this stack's. The learned potential is poor for open 4f shells, so it melted Y in place of Dy, and only the DFT relaxation tells the two apart. There Dy is trivalent, with its 4f electrons held in the core, so their levels are left out of the gap. The learned potential is poor for open 4f shells, so it melted La in place of Nd, and only the DFT relaxation tells the two apart. There Nd is trivalent, with its 4f electrons held in the core, so their levels are left out of the gap.", "check_against_measurements": "This method missed its check: for six elements, differences between mean shifts were 0.32 V off, where 0.25 was allowed and predicting no change gives 0.44. That supports a large change's direction, and not its size. The other quantities are unchecked. Measured with Dy alone, in other stacks: about −0.25 V from a 1 nm cap, of which an unknown share reached the interface (Van Elshocht et al., Journal of Vacuum Science and Technology B 27, 209, 2009). No measured shift was compared for Nd.", "limits": "There is no silicon channel, gate metal or fixed charge, and the layer was put at the interface by hand. The potentials have no explicit long-range electrostatics. PET-MAD's energies favour large dipoles more than r²SCAN's do, so it probably exaggerates differences between layers. The slab's free faces can set its gap. The melt's height is fixed by an assumed volume for each oxide, which the added thickness mostly repeats.", "note": "This is one small glass. Its step scatters from glass to glass by 0.6 to 1.2 V, depending on the layer, so only the mean of many is a prediction. A state's shares are as our DFT code divides it among the atoms, and another division would give other shares.", "caution": "Some of these results are doubtful; see the notes after them.", "zero_of_the_shifts": "The blank only adds HfO₂ to HfO₂, which should shift nothing, yet its vacuum step lies 0.26 ± 0.05 V from that of the stack with no layer, for an unknown cause. So the zero of these shifts is unsure by about that much, and those from the blank were mostly more negative than the measured ones.", "threshold_shift_of_all_cells_V": {"mean": -0.584, "standard_error": 0.072, "cells": 128, "mean_from_the_stack_with_no_layer": -0.319}, "r2SCAN": {"vacuum_step_hafnia_less_silica_eV": -1.252, "slab_gap_eV": 4.361, "highest_filled_state_shares": {"O": 0.95, "Si": 0.02, "Hf": 0.01, "Nd": 0.01, "Dy": 0.0}, "lowest_empty_state_shares": {"O": 0.4, "Si": 0.0, "Hf": 0.59, "Nd": 0.01, "Dy": 0.0}, "threshold_shift_V": -0.024, "largest_force_left_eV_per_angstrom": 0.671, "dopants": {"Dy": {"effective_coordination_number": 5.87, "oxygen_bond_angstrom": 2.299, "share_of_its_oxygens_on_Si": 0.54, "share_of_its_oxygens_on_Hf": 0.54}, "Nd": {"effective_coordination_number": 5.82, "oxygen_bond_angstrom": 2.403, "share_of_its_oxygens_on_Si": 0.52, "share_of_its_oxygens_on_Hf": 0.68}}, "Si_O_Si_bridges": 38, "oxygens_on_one_Si": 20, "O_O_bonds": 0}, "structure_from_the_learned_potentials": {"cell_angstrom": [10.5, 10.5, 30.0], "elements": "O O O O O O Si O Si Si Si O O O O O Si Si Si O O O O O O Si Si Si O O O Si O O O O Si O O O O Si O O O O Si Si O O Si Si O O Si O O O O O Si Si Si Si O O O Si O O O Si O O Hf O O Hf Hf Hf O O O Hf O O O O Hf O O O Hf O O Hf O O O O Hf O Hf O O Hf O O O O O O Hf Hf Hf O Hf Hf O O O Hf Hf O Hf O O O Hf O Hf O O O O O O O O Hf Hf O O Hf O O Nd Nd O O O O Nd O O Nd O O O Nd O Nd Dy Dy", "tags": "01000110010010111010110110011101111010000110111101110000110000011010101022221112112112212212212122211122122221112211111112221112121121212122221111111111111111111111", "positions_angstrom": [[2.609, 7.785, 8.533], [4.748, 5.044, 12.578], [5.663, 5.964, 8.75], [4.306, 8.141, 6.585], [8.296, 1.01, 6.422], [8.148, 8.031, 12.476], [7.113, 6.345, 19.75], [8.242, 5.737, 7.745], [5.286, 4.387, 8.684], [2.777, 10.252, 13.313], [10.488, 8.053, 6.699], [6.395, 3.799, 7.674], [3.389, 3.068, 11.524], [2.153, 3.563, 5.965], [5.516, 3.785, 10.175], [1.156, 9.786, 9.715], [9.056, 3.643, 14.573], [8.825, 5.439, 6.259], [1.299, 8.224, 9.32], [3.838, 4.085, 8.022], [3.929, 1.255, 9.73], [1.622, 6.152, 12.835], [0.274, 1.742, 6.255], [5.916, 2.89, 12.614], [7.304, 0.186, 13.71], [6.728, 1.001, 6.752], [0.624, 3.317, 6.499], [1.815, 7.511, 13.748], [7.668, 6.923, 10.07], [9.289, 8.904, 10.232], [6.477, 1.127, 8.38], [5.342, 0.509, 9.411], [9.26, 2.509, 15.751], [6.196, 0.36, 10.755], [2.522, 0.686, 11.996], [6.797, 8.0, 7.769], [0.462, 3.477, 9.667], [1.538, 8.068, 6.181], [9.853, 0.628, 8.449], [2.889, 5.972, 6.51], [6.051, 10.086, 6.328], [0.874, 6.055, 11.399], [10.041, 4.901, 14.742], [4.785, 4.361, 5.605], [1.437, 2.198, 10.04], [4.731, 2.828, 15.249], [2.788, 1.748, 10.801], [10.112, 10.332, 9.907], [9.567, 6.902, 5.961], [9.43, 3.331, 10.059], [8.776, 7.607, 11.046], [4.658, 7.179, 14.996], [9.976, 4.324, 5.929], [4.895, 9.647, 8.649], [7.15, 6.618, 8.562], [6.222, 2.207, 5.768], [9.769, 6.397, 11.609], [1.1, 4.736, 10.529], [7.487, 4.775, 5.496], [0.604, 3.731, 8.053], [3.409, 4.463, 6.488], [5.507, 8.925, 7.331], [6.265, 3.812, 6.054], [4.847, 3.708, 11.677], [1.38, 7.357, 10.637], [0.049, 7.833, 8.351], [4.357, 10.284, 13.71], [2.859, 7.511, 6.949], [5.634, 7.404, 13.772], [9.984, 9.557, 6.35], [8.569, 5.977, 19.228], [9.77, 0.587, 6.842], [8.814, 3.709, 22.49], [1.821, 8.96, 22.497], [7.065, 10.374, 22.976], [3.565, 1.314, 24.504], [3.627, 5.024, 20.866], [1.979, 10.298, 16.696], [1.848, 1.128, 20.458], [5.316, 2.461, 24.078], [9.148, 2.641, 13.295], [3.304, 2.481, 20.33], [3.57, 9.005, 24.455], [5.614, 4.31, 14.238], [1.793, 0.063, 14.575], [1.818, 6.238, 22.688], [7.067, 6.564, 24.5], [6.58, 2.328, 19.91], [7.066, 5.123, 22.974], [1.817, 3.71, 22.493], [7.581, 4.456, 14.502], [5.319, 3.707, 22.491], [3.566, 10.373, 22.979], [7.145, 10.242, 20.765], [8.816, 8.958, 22.494], [5.057, 3.543, 20.308], [0.068, 6.564, 24.502], [5.315, 0.986, 22.69], [7.067, 1.315, 24.5], [3.846, 0.455, 16.542], [4.01, 2.451, 17.077], [7.317, 10.221, 16.485], [8.815, 2.461, 24.075], [3.568, 3.756, 24.449], [0.726, 2.58, 19.7], [1.819, 7.709, 24.08], [1.817, 0.988, 22.689], [0.066, 1.316, 24.502], [3.568, 6.562, 24.5], [3.013, 7.314, 14.865], [9.942, 4.113, 17.904], [1.86, 5.493, 18.602], [0.066, 10.375, 22.978], [3.567, 5.123, 22.974], [5.319, 8.924, 20.386], [6.167, 6.764, 18.499], [1.966, 8.695, 19.676], [9.015, 8.956, 20.392], [6.669, 5.02, 20.628], [3.747, 7.736, 19.847], [4.789, 5.624, 15.556], [5.317, 7.71, 24.076], [1.817, 2.461, 24.078], [0.066, 9.006, 24.453], [1.836, 4.31, 20.184], [0.14, 4.966, 20.893], [3.47, 10.158, 20.83], [8.816, 0.985, 22.687], [10.415, 2.224, 17.451], [5.315, 8.958, 22.491], [7.01, 8.393, 17.174], [0.148, 7.862, 19.8], [5.317, 6.235, 22.685], [1.837, 0.052, 18.816], [7.064, 9.007, 24.45], [0.116, 10.326, 20.859], [7.067, 3.758, 24.452], [8.903, 1.561, 18.624], [0.064, 3.757, 24.449], [0.066, 5.125, 22.975], [8.817, 7.71, 24.079], [8.817, 6.237, 22.688], [8.346, 7.307, 16.176], [7.066, 0.718, 18.66], [0.037, 0.316, 16.543], [9.708, 0.672, 11.197], [10.283, 6.34, 17.743], [3.884, 6.37, 17.881], [2.391, 8.731, 12.825], [5.715, 9.601, 18.607], [5.881, 1.744, 17.406], [4.444, 3.981, 18.382], [8.829, 3.575, 20.015], [5.128, 8.078, 16.277], [1.97, 2.142, 17.123], [7.975, 2.171, 11.275], [0.377, 7.85, 14.418], [7.1, 7.677, 20.684], [8.34, 9.119, 18.584], [9.518, 0.429, 14.416], [2.061, 8.371, 17.66], [6.091, 9.216, 12.402], [5.745, 0.643, 15.294], [8.999, 6.714, 14.191]]}, "structure_after_r2SCAN": {"cell_angstrom": [10.5, 10.5, 30.0], "elements": "O O O O O O Si O Si Si Si O O O O O Si Si Si O O O O O O Si Si Si O O O Si O O O O Si O O O O Si O O O O Si Si O O Si Si O O Si O O O O O Si Si Si Si O O O Si O O O Si O O Hf O O Hf Hf Hf O O O Hf O O O O Hf O O O Hf O O Hf O O O O Hf O Hf O O Hf O O O O O O Hf Hf Hf O Hf Hf O O O Hf Hf O Hf O O O Hf O Hf O O O O O O O O Hf Hf O O Hf O O Nd Nd O O O O Nd O O Nd O O O Nd O Nd Dy Dy", "tags": "01000110010010111010110110011101111010000110111101110000110000011010101022221112112112212212212122211122122221112211111112221112121121212122221111111111111111111111", "positions_angstrom": [[2.609, 7.785, 8.533], [4.611, 5.186, 12.176], [5.663, 5.964, 8.75], [4.306, 8.141, 6.585], [8.296, 1.01, 6.422], [7.983, 8.196, 12.383], [7.066, 7.19, 19.386], [8.242, 5.737, 7.745], [5.286, 4.387, 8.684], [2.657, 10.384, 13.149], [10.488, 8.053, 6.699], [6.395, 3.799, 7.674], [3.431, 2.948, 11.497], [2.153, 3.563, 5.965], [5.544, 3.678, 10.124], [1.107, 9.788, 9.725], [8.911, 4.04, 14.227], [8.825, 5.439, 6.259], [1.294, 8.235, 9.319], [3.838, 4.085, 8.022], [3.811, 1.337, 9.466], [1.601, 6.266, 12.883], [0.274, 1.742, 6.255], [5.924, 3.098, 12.659], [7.175, 0.599, 13.22], [6.728, 1.001, 6.752], [0.624, 3.317, 6.499], [1.763, 7.584, 13.856], [7.67, 6.897, 10.064], [9.202, 8.966, 10.151], [6.477, 1.127, 8.38], [5.24, 0.572, 9.32], [8.964, 3.028, 15.519], [5.976, 0.495, 10.733], [2.47, 0.583, 11.705], [6.797, 8.0, 7.769], [0.345, 3.53, 9.666], [1.538, 8.068, 6.181], [9.853, 0.628, 8.449], [2.889, 5.972, 6.51], [6.051, 10.086, 6.328], [0.824, 6.133, 11.458], [10.017, 5.176, 14.322], [4.785, 4.361, 5.605], [1.354, 2.281, 10.03], [4.516, 3.6, 14.826], [2.738, 1.76, 10.641], [10.076, 10.374, 9.909], [9.567, 6.902, 5.961], [9.299, 3.359, 9.956], [8.694, 7.715, 11.009], [4.657, 7.524, 14.902], [9.976, 4.324, 5.929], [4.895, 9.647, 8.649], [7.15, 6.618, 8.562], [6.222, 2.207, 5.768], [9.746, 6.626, 11.685], [0.925, 4.785, 10.603], [7.487, 4.775, 5.496], [0.604, 3.731, 8.053], [3.409, 4.463, 6.488], [5.507, 8.925, 7.331], [6.265, 3.812, 6.054], [4.828, 3.71, 11.61], [1.399, 7.369, 10.636], [0.049, 7.833, 8.351], [4.248, 10.512, 13.536], [2.859, 7.511, 6.949], [5.406, 7.338, 13.485], [9.984, 9.557, 6.35], [8.392, 6.761, 18.656], [9.77, 0.587, 6.842], [8.718, 4.552, 22.041], [1.725, 9.803, 22.048], [6.968, 11.217, 22.526], [3.468, 2.157, 24.055], [3.526, 5.884, 20.401], [1.911, 11.031, 16.372], [1.796, 1.948, 20.049], [5.22, 3.304, 23.629], [8.964, 2.91, 13.059], [3.215, 3.325, 19.97], [3.473, 9.848, 24.006], [5.548, 5.063, 13.92], [1.637, 0.394, 14.302], [1.721, 7.081, 22.238], [6.971, 7.408, 24.05], [6.498, 3.195, 19.532], [6.97, 5.966, 22.525], [1.72, 4.553, 22.044], [7.528, 4.998, 14.105], [5.223, 4.55, 22.042], [3.469, 11.216, 22.53], [7.029, 11.06, 20.34], [8.72, 9.801, 22.044], [4.948, 4.388, 19.901], [-0.029, 7.407, 24.053], [5.218, 1.829, 22.241], [6.97, 2.158, 24.051], [3.756, 1.244, 16.085], [3.929, 3.226, 16.661], [7.25, 10.912, 15.779], [8.719, 3.304, 23.626], [3.471, 4.599, 24.0], [0.611, 3.391, 19.306], [1.722, 8.552, 23.63], [1.72, 1.831, 22.24], [-0.031, 2.159, 24.053], [3.472, 7.406, 24.051], [3.003, 7.422, 14.94], [9.886, 4.928, 17.456], [1.746, 6.279, 18.2], [-0.03, 11.218, 22.529], [3.47, 5.966, 22.525], [5.336, 9.605, 19.895], [5.94, 7.807, 18.39], [1.856, 9.528, 19.355], [8.933, 9.842, 19.955], [6.622, 5.858, 20.234], [3.605, 8.575, 19.514], [5.007, 6.11, 15.642], [5.221, 8.553, 23.626], [1.72, 3.304, 23.628], [-0.031, 9.849, 24.004], [1.719, 5.102, 19.779], [0.022, 5.809, 20.438], [3.347, 11.013, 20.417], [8.72, 1.828, 22.238], [10.332, 3.014, 17.109], [5.218, 9.801, 22.042], [6.953, 9.264, 16.762], [-0.001, 8.676, 19.351], [5.221, 7.078, 22.236], [1.789, 0.849, 18.435], [6.968, 9.85, 24.001], [0.058, 11.135, 20.42], [6.97, 4.601, 24.003], [8.799, 2.422, 18.313], [-0.033, 4.6, 24.0], [-0.03, 5.968, 22.526], [8.721, 8.553, 23.63], [8.721, 7.08, 22.239], [8.272, 8.015, 15.914], [6.948, 1.624, 18.348], [-0.022, 1.042, 16.3], [9.625, 0.72, 11.179], [10.265, 7.219, 17.371], [3.756, 7.133, 17.65], [2.279, 8.809, 12.911], [5.63, 10.476, 18.177], [5.816, 2.512, 16.941], [4.342, 4.779, 18.005], [8.738, 4.484, 19.534], [5.125, 8.709, 15.872], [1.886, 2.924, 16.752], [7.839, 2.165, 11.169], [0.394, 7.85, 14.681], [7.197, 8.491, 20.348], [8.228, 10.066, 18.15], [9.218, 0.926, 14.342], [1.974, 9.11, 17.339], [6.012, 9.454, 12.359], [5.576, 1.474, 14.697], [8.918, 7.012, 14.073]]}, "notes_on_the_results": {"known_limit": "Where our DFT code holds a lanthanide's 4f shell in the core, it uses pslibrary's PAW files with an added f projector. That projector was set by agreement with VASP, so a repeat in VASP isn't wholly independent. "}, "run_times": ["melt and quench of 2 cells with the learned potential PET-MAD, 64 runs (164 atoms): 2,217 to 6,336 s each on 4 vCPUs (AMD EPYC, Intel Xeon).", "r²SCAN relaxation in our DFT code, 128 runs (164 atoms): 153 to 1,060 s each on 16 vCPUs (AMD EPYC, Intel Xeon).", "HSE06 single point in our DFT code, 4 runs (164 atoms): 430 to 1,171 s each on 16 vCPUs (AMD EPYC, Intel Xeon)."]}